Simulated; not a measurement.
{"formula": "BiCuTe2", "space_group": "P2/m", "property": "relaxed structure and formation energy", "method": {"name": "r²SCAN+rVV10", "program": "dft"}, "notes": ["A learned potential took the relaxation's first steps, and DFT finished it. No distortion of lower symmetry was looked for, except any that an order of spins or orbitals brings, so the crystal may be unstable against one.", "The hull is built from a list of measured and predicted phases of these elements, in the same method. Most of those were relaxed by a learned potential and then loosely by DFT, which in a few left the potential's cell as it was.", "In our tests the cohesive energies of 22 transition metals missed by 0.4 eV per atom on average, and a compound carries its elements' errors in proportion.", "Without spin–orbit coupling, which lowers free atoms of Tl, Pb, Bi and Po, the cohesive energy is too high.", "A label such as Bi1 counts that element's sites, in the structure's order.", "The formation energy is relative to rhombohedral Bi, fcc Cu and trigonal Te.", "r²SCAN+rVV10 puts Cu's and Ag's filled d levels too high, so such a compound's gap is typically 0.6 to 1.1 eV too narrow, and can close.", "With spin–orbit coupling a gap in r²SCAN+rVV10 is usually too narrow, so it needn't be nearer the real one than the gap without."], "caution": "Some of these results are doubtful; see the notes after them.", "structure": {"cell": {"a": 7.117, "b": 4.362, "c": 7.588, "beta": 92.96}, "sites": [["Bi", "1a", 0, 0, 0], ["Bi", "1f", 0, 0.5, 0.5], ["Cu", "2m", 0.3842, 0, 0.3583], ["Te", "2m", 0.2584, 0, 0.6783], ["Te", "2n", 0.2682, 0.5, 0.183]], "relaxed_in": "r²SCAN+rVV10", "before_relaxation": {"source": "a calculated one from the Alexandria database", "space_group": "P2/m", "cell": {"a": 7.16, "b": 4.433, "c": 7.713, "beta": 92.93}, "sites": [["Bi", "1a", 0, 0, 0], ["Bi", "1f", 0, 0.5, 0.5], ["Cu", "2m", 0.3813, 0, 0.3555], ["Te", "2m", 0.2581, 0, 0.6761], ["Te", "2n", 0.2659, 0.5, 0.1842]]}}, "values": {"formation_energy_eV_per_atom": -0.114, "energy_above_hull_meV_per_atom": 77, "cohesive_energy_eV_per_atom": 3.04, "band_gap_eV": 0.12, "gap_is_direct": false, "least_direct_gap_eV": 0.32, "density_g_per_cm3": 7.45, "volume_Å3_per_atom": 29.41, "magnetic_order": "none", "formation_energy_with_spin_orbit_eV_per_atom": -0.067, "band_gap_with_spin_orbit_eV": 0.0, "states_at_fermi_level_with_spin_orbit_per_eV_per_atom": null, "dimensions_of_bonding": 3, "is_polar": false, "nearest_neighbours_Å": {"Cu–Te": 2.57, "Bi–Te": 3.12}, "neighbours": {"Bi1": "6 Te (2 at 3.13 and 4 at 3.17 Å) [BiTe₆ octahedron, angles 87 to 93°]", "Bi2": "6 Te (4 at 3.12 and 2 at 3.15 Å) [BiTe₆ octahedron]", "Cu": "4 Te (1 at 2.57, 1 at 2.63 and 2 at 2.66 Å) and 1 Cu at 2.64 Å [CuTe₄ tetrahedron, angles 103 to 119°]", "Te1": "2 Cu at 2.57 and 2.63 Å (61° apart) and 3 Bi (2 at 3.12 and 1 at 3.13 Å)", "Te2": "2 Cu at 2.66 Å (110° apart) and 3 Bi (1 at 3.15 and 2 at 3.17 Å)"}, "shortest_distances_of_other_pairs_Å": {"Bi–Cu": 3.7}, "lowest_mixture_of_other_formulas": [{"formula": "Bi2Te3", "space_group": "R-3m", "share_of_atoms": 0.625, "formation_energy_eV_per_atom": -0.268, "structure_is_from": "the Materials Project"}, {"formula": "Cu7Te4", "space_group": "P-3m1", "share_of_atoms": 0.344, "formation_energy_eV_per_atom": -0.071, "structure_is_from": "OQMD"}, {"formula": "Cu", "share_of_atoms": 0.031}], "energy_above_that_mixture_meV_per_atom": 77}, "measured": ["Measured on CuBiTe2 (phase not stated): formation enthalpy -61.3 kJ/mol, or -0.159 eV/atom (298 K, EMF).", "Measured on CuBiTe2 (phase not stated): formation enthalpy -61.3 kJ/mol (298 K, EMF)."], "notes_on_the_results": {"notes": ["The values with spin–orbit coupling rest on a further run, with no atom moved. All the others leave it out. In our tests on four compounds of Pb, formation energies lay 0.12 eV per atom below measured enthalpies on average without the coupling, and 0.03 below with it. Its states at the Fermi level have no value with spin–orbit coupling, since the mesh of k-points doesn't resolve so few.", "With a gap as narrow as this crystal's, r²SCAN+rVV10 can put the wrong valley lowest, as it does in Ge.", "Through its 6 Te, Bi1 shares edges with 6 Bi and 2 Cu, and corners with 8 Cu. Through its 6 Te, Bi2 shares edges with 6 Bi and 4 Cu, and corners with 4 Cu. Through its 4 Te, Cu shares edges with 3 Bi and 1 Cu, and corners with 6 Bi and 2 Cu (Cu–Te–Cu 110°).", "Another structure of this formula, one built by analogy with a form of BiCuS₂, in space group Pnma, lies 27 meV per atom below the crystal. That structure has a formation energy of −0.142 eV per atom and 29.7 Å³ per atom, and is listed with 16 atoms in its primitive cell. On its own mesh of k-points, that structure's gap is 0.5 eV in r²SCAN+rVV10 (a full calculation, which looks between those k-points, may find it up to 1 eV narrower, or closed).", "No moments survive from a start with parallel spins.", "The band gap is indirect, from a point near k = (0.36, 0, 0.17) to the zone-boundary point k = (0, 0.5, 0.5). The least direct gap lies at the zone-boundary point k = (0.5, 0, 0). Here k is in the reciprocal axes of the conventional cell.", "With spin–orbit coupling it has no gap, as the valence and conduction bands overlap by at least 0.17 eV."], "on_the_method": {"known_error": "On compounds with a large volume per atom in our tests, it missed measured formation enthalpies by 0.06 eV per atom and volumes by 1.7% on average. Its competing phases and elements may have used any of our builds. Put on one zero, their energies agreed within 0.13 meV per atom in nine of ten, but about one magnetic run in fifty ended in another state."}}, "run_times": {"relaxation_and_ground_state": ["The learned potential PET-MAD, first guess at the structure, which DFT may not use (8 atoms): 13 s on 4 vCPUs (AMD EPYC).", "r²SCAN+rVV10 single point, 6 runs (8 atoms): from 17 s (48 k-points, light settings) to 27 s (48 k-points, spin-polarised, light settings) on 4 vCPUs (Intel Xeon), summing to 2.2 min.", "r²SCAN+rVV10 relaxation (8 atoms, 80 k-points, 6 steps): 47 s on 16 vCPUs (Intel Xeon).", "r²SCAN+rVV10 single point with band energies, 2 runs (8 atoms, 90 k-points): 11 s (bands at 146 k-points) and 11 s (bands at 53 k-points) on 16 vCPUs (Intel Xeon).", "r²SCAN+rVV10 single point with band energies, 3 runs (8 atoms, 90 k-points, bands at 17 k-points): 18 to 38 s each on 4 vCPUs (Intel Xeon), summing to 77 s.", "r²SCAN+rVV10+SOC single point with band energies (8 atoms, 48 k-points, bands at 12 k-points): 13 s on 16 vCPUs (Intel Xeon).", "r²SCAN+rVV10+SOC single point with density of states (8 atoms, 105 k-points, 840-point k-mesh for the density of states): 5.0 min on 16 vCPUs (Intel Xeon).", "Together these used 2.0 vCPU-hours."]}}